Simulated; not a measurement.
{"formula": "CaSn(SO4)3", "space_group": "R3c", "property": "electric field gradients and quadrupole couplings", "method": {"name": "r²SCAN", "program": "dft", "known_error": "In our tests on 74 crystals, 83 quadrupole couplings of various elements lay typically 10% from the measured ones, and within 25% four times in five, though small ones can be far off."}, "notes": ["The gradients are for atoms at rest. Vzz is the tensor's principal value of largest size. A coupling is the size of eQVzz/h, for the isotope's tabulated quadrupole moment Q (Stone, IAEA, INDC(NDS)-0833, 2021). A site's number counts its element's sites in the structure's order.", "Spin–orbit coupling is left out, which can move the gradients at and beside Sn. In our tests it moved some heavy elements' by next to nothing, and Bi's in Bi₂Se₃ by over half.", "The remaining notes are on the crystal's structure and ground state.", "The gap in r²SCAN is typically 20 to 30% too narrow, by our tests."], "caution": "The crystal's structure or ground state is in some doubt; see the notes after the results.", "values": {"sites": {"Ca": {"Vzz_1e21_V_per_m2": 1.5, "asymmetry": 0.0, "isotope": "43Ca", "quadrupole_coupling_size_MHz": 1.48, "highest_NQR_line_MHz": 0.316}, "Sn": {"Vzz_1e21_V_per_m2": -1.58, "asymmetry": 0.0}, "S": {"Vzz_1e21_V_per_m2": -4.15, "asymmetry": 0.4, "isotope": "33S", "quadrupole_coupling_size_MHz": 6.97, "highest_NQR_line_MHz": 3.58}, "O1": {"Vzz_1e21_V_per_m2": 16.0, "asymmetry": 0.33, "Vzz_axis": "towards a neighbouring S", "isotope": "17O", "quadrupole_coupling_size_MHz": 9.92, "highest_NQR_line_MHz": 2.92}, "O2": {"Vzz_1e21_V_per_m2": 13.3, "asymmetry": 0.15, "Vzz_axis": "towards a neighbouring S", "isotope": "17O", "quadrupole_coupling_size_MHz": 8.26, "highest_NQR_line_MHz": 2.47}, "O3": {"Vzz_1e21_V_per_m2": 13.1, "asymmetry": 0.14, "Vzz_axis": "towards a neighbouring S", "isotope": "17O", "quadrupole_coupling_size_MHz": 8.08, "highest_NQR_line_MHz": 2.41}, "O4": {"Vzz_1e21_V_per_m2": 16.1, "asymmetry": 0.33, "Vzz_axis": "towards a neighbouring S", "isotope": "17O", "quadrupole_coupling_size_MHz": 9.99, "highest_NQR_line_MHz": 2.94}}}, "structure": {"cell": {"a": 8.771, "c": 23.347}, "sites": [["Ca", "6a", 0, 0, -0.0019], ["Sn", "6a", 0, 0, 0.2083], ["S", "18b", 0.0803, 0.3644, 0.2786], ["O", "18b", 0.101, 0.2096, 0.2628], ["O", "18b", 0.0703, 0.4294, 0.6322], ["O", "18b", 0.1308, 0.4866, 0.2315], ["O", "18b", 0.2111, 0.4408, 0.3277]], "relaxed_in": "r²SCAN", "starting_structure": "a calculated one from the Materials Project"}, "ground_state": {"method": "r²SCAN", "program": "dft", "energy_above_hull_meV_per_atom": 0, "magnetic_order": "none"}, "notes_on_the_results": {"notes": ["By Löwdin's projections, O1's p orbital along the axis of Vzz holds 1.42 electrons, and the two across it 1.81 each on average; O2's p orbital along the axis of Vzz holds 1.46 electrons, and the two across it 1.77 each on average; O4's p orbital along the axis of Vzz holds 1.42 electrons, and the two across it 1.81 each on average. These counts move charge from anions to cations, so they compare only between sites with like neighbours, and to about 0.03 electron. In our tests such counts followed large changes of a gradient, but not always those of about 10%.", "The remaining notes are on the crystal's structure and ground state.", "The crystal's relaxation moved far from the starting structure."]}, "run_times": {"this_property": ["r²SCAN single point with electric field gradients (34 atoms, 108 k-points): 20 s on 16 vCPUs (AMD EPYC).", "r²SCAN single point (34 atoms, 108 k-points): 19 s on 16 vCPUs (AMD EPYC).", "Together these used 10 vCPU-minutes."]}}